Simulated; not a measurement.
{"formula": "Ba3ZnSn3", "space_group": "C2/m", "property": "plasma frequency and Fermi velocity", "method": {"name": "r²SCAN", "program": "The DFT code and BoltzTraP2 26.3.1", "known_error": "In our tests on 28 metals, its plasma frequencies missed the measured ones by 13% in the median and were mostly too high, most of all in the magnets Fe and FeSn, at 1.7 and 2.6 times the measured."}, "notes": ["BoltzTraP2 interpolated the bands from 6710 irreducible k-points. The sums over the Fermi surface are at 300 K, without spin–orbit coupling. The plasma frequency is Drude's, unscreened. All electrons are taken to have one mean free path λ, which isn't calculated. Correlations that make electrons heavier are left out."], "caution": "Some of these results are doubtful; see the notes after them.", "structure": {"cell": {"a": 12.202, "b": 5.261, "c": 16.556, "beta": 111.81}, "sites": [["Ba", "4i", 0.0401, 0, 0.3856], ["Ba", "4i", 0.0938, 0, 0.9209], ["Ba", "4i", 0.2493, 0, 0.2309], ["Zn", "4i", 0.2601, 0, 0.6002], ["Sn", "4i", 0.3635, 0, 0.4645], ["Sn", "4i", 0.3872, 0, 0.9222], ["Sn", "4i", 0.448, 0, 0.7624]], "relaxed_in": "r²SCAN", "starting_structure": "a calculated one from the Alexandria database"}, "values": {"plasma_frequency_eV": 0.97, "rms_fermi_velocity_1e5_m_per_s": 3.26, "resistivity_times_mean_free_path_1e-16_ohm_m2": 180, "lowest_plasma_frequency_eV": 0.71, "highest_plasma_frequency_eV": 1.25, "resistivity_times_mean_free_path_along_best_axis_1e-16_ohm_m2": 117, "resistivity_times_mean_free_path_along_worst_axis_1e-16_ohm_m2": 325}, "ground_state": {"method": "r²SCAN", "program": "dft", "energy_above_hull_meV_per_atom": 43, "magnetic_order": "none"}, "notes_on_the_results": {"notes": ["The plasma frequency is 1.25 eV along b, 0.88 at 10° from the normal to the bc plane and 0.71 at 10° from c, with a root mean square of 0.97. On their own k-mesh, these sums have 0.12 states per eV and atom at the Fermi level.", "The resistivity times λ is 117 × 10⁻¹⁶ Ω m² along b, 201 at 10° from a and 325 at 10° from the normal to the ab plane, with a harmonic mean of 180.", "In this method it has few carriers, whose number rests on a slight overlap of the bands, so these figures are only rough.", "The remaining notes are on the crystal's structure and ground state.", "The ground state's bands, in r²SCAN, touch or overlap only slightly, and that functional can close a real gap."]}, "run_times": {"this_property": ["r²SCAN single point with band energies, 15 runs (14 atoms, 120 k-points): from 11 s (bands at 43 k-points) to 3.7 min (bands at 1,678 k-points) on 16 vCPUs, summing to 22 min.", "BoltzTraP2, band interpolation and Boltzmann transport, 5 runs (14 atoms, 6 bands): from 2 s (43 irreducible k-points) to 30 s (2,378 irreducible k-points) on 4 vCPUs (AMD EPYC), summing to 43 s.", "BoltzTraP2, band interpolation and Boltzmann transport (14 atoms, 6 bands, 6,710 irreducible k-points): 91 s on 32 vCPUs (AMD EPYC).", "Together these used 6.8 vCPU-hours."]}}